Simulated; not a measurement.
{"step": "NHN* → NH* + N*", "face": "Mo(321)", "about": "Part of a network of reactions for the thermal atomic layer deposition of Mo on itself. The slab was cut from the crystal at rev-vdW-DF2's lattice (a = 3.149 Å), and is 8.2 Å thick, with its lowest 45% of atoms held. It has narrow (110) terraces, between close-packed steps. In rev-vdW-DF2's tests of this slab with Cl, CO and an adatom, a finer k-mesh than the energies' moved an energy of adsorption by up to 0.02 eV (0.9%), a wider cell (where the site was the same) by 0.010 eV (0.5%), and more held layers by 0.007 eV (0.4%), where the percentages are of those energies' mean size.", "method": "Plane-wave PAW DFT in our DFT code. rev-vdW-DF2 made the structures and vibrations, from starts that learned potentials proposed, and r²SCAN+rVV10, optB88-vdW and RPBE are single points on those structures. optB88-vdW is close kin to rev-vdW-DF2, so their agreement shows little, and RPBE has no dispersion, so it binds large fragments too weakly. A star marks what is adsorbed. Each fragment is alone in its cell on a clean face, where a film that grows is crowded and rough. Energies are electronic, with no zero-point energy unless they say so. The slab is Mo66, with its lowest 30 atoms held, in a cell of 1.11 nm² by 22.5 Å, with a dipole correction. Its k-mesh is 2×2 shifted for structures and 3×3 for energies, which are extrapolated from a Gaussian smearing of 0.2 eV. Each energy had a search for lower electronic states. rev-vdW-DF2's also tested for a magnet, and the other methods have spin only where it found one. Wavenumbers are with the slab held still, so by the reduced mass the stretch of a bond to one of its atoms is too low, by up to about half where that atom is much the lighter. Reactants and products are each at their lowest found, and apart, from runs that aren't among those timed here. Atoms count as bonded within 1.22 times the sum of their covalent radii plus 0.1 Å, and hollows of different stacking aren't told apart.", "search": "The learned potential PET-MAD began 18 scans and 40 guesses with the bonds half made, and refined the lowest, which it also tried at 24 other places. Another learned potential climbed from 32 copies of the lowest tops. DFT tried 2 of the lowest paths, and a lower one may exist. Moves between sites and conformers are taken to be faster than the step. One calculator jumped between all these structures, which is the likely cause of any warning on its trajectory's energy.", "known_errors": ["Against 15 barriers of small molecules on Ru, Rh, Ir and NiAl, derived from measurements (three are those of functionals that match molecular beams, one of them RPBE), the mean absolute error was 0.41 eV (46% of the mean size) in rev-vdW-DF2, 0.50 (55%) in r²SCAN+rVV10, 0.35 (39%) in optB88-vdW and 0.16 (18%) in RPBE. On average rev-vdW-DF2 put the 7 from the gas 0.56 eV (77%) too low, the 5 splittings on the surface 0.29 eV (31%) too low and the 3 recombinations 0.28 eV (22%) too high. In rev-vdW-DF2, 29 differences between them of over 0.2 eV (0.87 on average) were 58% off, and 86% had the right sign. So rev-vdW-DF2 missed our pass mark (0.2 eV and 25%, with differences under 50% off and 85% right in sign). RPBE met it. Trends between faces are barely tested. No measured case had a halogen, a precursor or a large ligand, or was on Mo or a silicide.", "A random 162 steps were searched again on PET-MAD alone, about three times as hard and from another seed. In rev-vdW-DF2 its top was over 0.1 eV lower (about 14% of a typical barrier) in 24, and that much higher in 11. Only 10 of the lower ones were converged saddles that lead to the products, and those were at most 0.5 eV lower.", "As a test of the program alone, VASP made r²SCAN+rVV10 single points on the same structures for 1099 steps of smaller fragments without spin. Its barriers differed from our DFT code's by a mean 0.004 eV (0.6% of their mean size), and by at most 0.03."], "outcome": "The top is a saddle that was converged on DFT's forces, with a negative curvature along its mode. DFT relaxations from its two sides gave the structures before and after it. Those could stop at 0.05 eV/Å, so either may be a shelf and no true minimum.", "top_above_the_reactants_eV": {"rev-vdW-DF2": 0.08, "r²SCAN+rVV10": 0.04, "optB88-vdW": 0.11, "RPBE": 0.13, "range": "0.09 eV, of values near zero (0.07 eV without RPBE)"}, "reaction_energy_eV": {"rev-vdW-DF2": -2.18, "r²SCAN+rVV10": -2.43, "optB88-vdW": -2.19, "RPBE": -2.28, "range": "0.25 eV, 11% of their mean size (0.25 eV without RPBE)", "signs": "agree"}, "rates": {"about": "By transition-state theory, at kT/h over the highest in free energy of the top and the two sides, with no tunnelling, diffusion or count of equivalent paths. Where two fragments meet, a constant is per site, and is to be multiplied by both coverages. The adsorbate's atoms vibrate harmonically on a rigid slab, with imaginary modes and those under 50 cm⁻¹ raised to that, which understates the entropy of what is loosely bound.", "°C": [200, 300, 400], "forward": {"rev-vdW-DF2_zero_point_change_to_the_top_eV": -0.04, "rev-vdW-DF2_prefactor_over_the_top_at_300_°C_per_s": "7.7e+12", "log10_rate_constant_per_s": {"rev-vdW-DF2": [12.4, 12.6, 12.6], "r²SCAN+rVV10": [12.8, 12.9, 12.9], "optB88-vdW": [12.1, 12.3, 12.4], "RPBE": [11.9, 12.1, 12.3], "range": [0.9, 0.8, 0.6], "range_without_RPBE": [0.7, 0.6, 0.5]}}, "backward": {"rev-vdW-DF2_zero_point_change_to_the_top_eV": -0.02, "rev-vdW-DF2_prefactor_over_the_top_at_300_°C_per_s": "7.4e+12", "log10_rate_constant_per_s": {"rev-vdW-DF2": [-11.0, -6.8, -3.9], "r²SCAN+rVV10": [-13.3, -8.7, -5.5], "optB88-vdW": [-11.5, -7.2, -4.2], "RPBE": [-12.7, -8.2, -5.0], "range": [2.3, 1.9, 1.6], "range_without_RPBE": [2.3, 1.9, 1.6]}}}, "in_rev-vdW-DF2": {"apart": {"NHN*": "N to 3 Mo (×2)", "NH*": "N to 3 Mo", "N*": "N to 3 Mo"}, "along_the_path": {"before": {"eV_against_the_top_on_the_structures_mesh": -0.04, "parting_N1–N2_Å": 1.46, "bonded": "N to 3 Mo (×2)"}, "top": {"eV_against_the_top_on_the_structures_mesh": 0.0, "parting_N1–N2_Å": 1.63, "bonded": "N to 3 Mo (×2)"}, "after": {"eV_against_the_top_on_the_structures_mesh": -1.72, "parting_N1–N2_Å": 2.56, "bonded": "N to 3 Mo (×2)"}}, "at_the_top": {"bonds_to_the_slab_Å": {"N1–Mo(s)": [2.03, 2.08, 2.13], "N2–Mo(s)": [2.16, 2.26, 2.29]}, "own_bonds_Å": {"N1–N2": 1.63, "N2–H3": 1.03}, "bader_charge_e": -1.48, "bader_charges_e": {"N1": -0.93, "N2": -0.94, "H3": 0.39}, "work_function_eV": {"clean": 4.45, "with_it": 4.38}, "d_band_centre_of_the_bonded_atoms_when_clean_eV": -0.19, "largest_move_of_a_slab_atom_Å": 0.17, "wavenumbers_cm-1": "480i 302 337 398 456 505 520 1052 3261", "structure_Å": "N1 0.00 0.00 0.55; N2 1.13 1.18 0.49; H3 0.89 1.69 1.36; Mo(s) 0.10 0.68 -1.46; Mo(s) -2.03 -0.02 0.06; Mo(s) 0.21 -1.93 -0.01; Mo(s) 1.04 3.13 -0.71; Mo(s) 2.97 1.14 -0.63"}}, "run_times": ["a search for a fragment's poses with the learned potential PET-MAD (69 atoms): 148 s on 16 vCPUs (AMD EPYC).", "a search for a step's saddles with the learned potential PET-MAD (69 atoms): 670 s on 16 vCPUs (AMD EPYC).", "rev-vdW-DF2 search for a saddle and its ends in our DFT code, with the learned potential PET-MAD choosing the steps (69 atoms): 695 s on 16 vCPUs (AMD EPYC).", "rev-vdW-DF2 relaxation of a slab in our DFT code (66 atoms): 29 s on 16 vCPUs (AMD EPYC).", "rev-vdW-DF2 single point on a slab in our DFT code, with a search for lower electronic states, 3 runs (66 to 69 atoms): 15 to 469 s each on 16 vCPUs (AMD EPYC).", "r²SCAN+rVV10 single point on a slab in our DFT code, with a search for lower electronic states, 2 runs (66 to 69 atoms): 109 to 252 s each on 16 vCPUs (AMD EPYC).", "optB88-vdW single point on a slab in our DFT code, with a search for lower electronic states, 2 runs (66 to 69 atoms): 31 to 81 s each on 16 vCPUs (AMD EPYC).", "RPBE single point on a slab in our DFT code, with a search for lower electronic states, 2 runs (66 to 69 atoms): 29 to 77 s each on 16 vCPUs (AMD EPYC, Intel Xeon).", "searches for saddles and their ends with a learned potential, and not DFT (69 atoms): 16 s on one shared H100.", "rev-vdW-DF2 force constants of an adsorbate by finite differences in our DFT code (69 atoms): 425 s on 16 vCPUs (AMD EPYC)."]}